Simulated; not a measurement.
{"formula": "InSbS3", "space_group": "Pnma", "property": "point defect", "of": {"defect": "Eu on Sb's site"}, "method": {"name": "HSE06 supercell at one k-point, with the atoms relaxed from where r²SCAN+rVV10 left them after a search in PBEsol, and corrected for its size, with r²SCAN+rVV10's changes of energy in a larger supercell of 120 atoms", "program": "VASP 6.6.1, with our DFT code for the band gap and the permittivities, and pydefect 0.10.1 for the correction", "known_error": "Levels of a 4f shell weren't checked against measurement, but in r²SCAN Eu's lay 1.1 and 2.9 eV nearer the valence band, in two crystals, than an empirical model of spectra puts them; those tests had no larger supercell and no relaxation in the hybrid."}, "notes": ["Charges from +2 to −2 were calculated, in a supercell of 60 atoms whose images lie 10.1 Å apart. There, at one mean-value k-point, away from Γ, VASP relaxed 22 defect structures with PBEsol, and then, with r²SCAN+rVV10, the best at each charge that the defect held. A relaxation stops, often at its first step in the second functional, once it is predicted to gain under 4 meV more in the first or 8 meV in the second, and that gain is counted. One that runs out of steps may have up to 50 meV left. The size correction (after Kumagai and Oba) uses a static permittivity of 16 to 37 by axis.", "Each charge's spin was set by Hund's rule. An electron that might trap itself beside it wasn't sought.", "The remaining notes are on the crystal's structure and ground state.", "The gap in r²SCAN+rVV10 is typically 20 to 30% too narrow, by our tests."], "caution": "Some of these results are doubtful; see the notes after them.", "values": {"stable_charges": null, "transition_levels": null}, "structure": {"cell": {"a": 9.325, "b": 3.824, "c": 13.277}, "sites": [["In", "4c", 0.1526, 0.25, 0.0438], ["Sb", "4c", 0.0268, 0.25, 0.6505], ["S", "4c", 0.001, 0.25, 0.8833], ["S", "4c", 0.1587, 0.25, 0.484], ["S", "4c", 0.3094, 0.25, 0.2082]], "relaxed_in": "r²SCAN+rVV10", "starting_structure": "a calculated one from the Materials Project"}, "ground_state": {"method": "r²SCAN+rVV10", "program": "our DFT code", "energy_above_hull_meV_per_atom": 0, "magnetic_order": "none"}, "notes_on_the_results": {"notes": ["VASP then relaxed the perfect cell and four of the defect's structures in HSE06, on the same lattice but without dispersion forces. The perfect cell's atoms moved by up to 0.05 Å, which gained 0.19 eV, and the defect's structures were given the same moves beforehand. The valence-band top is the perfect cell's highest level, moved by r²SCAN's step from its k-point to the true top. The gap of 2.15 eV is HSE06's by our DFT code on r²SCAN's structure, plus the 0.01 eV by which relaxing widened it at the cell's k-point. These values leave out spin–orbit coupling, which narrows the ground state's gap by 0.03 eV.", "With r²SCAN+rVV10, VASP also relaxed the states that are stable or nearly so in a larger supercell, of 120 atoms whose images lie 14.8 Å apart, and corrected them likewise. That changed their energies by −0.06 eV at +1, −0.03 eV at 0 and −0.06 eV at −1. HSE06 wasn't run in that cell, and its energies at those charges are given the same changes.", "Its levels in HSE06 aren't settled, since not every run finished soundly.", "Counting from the valence-band top, the study from r²SCAN+rVV10's energies, in HSE06's gap of 2.14 eV on r²SCAN's structure, has (0/−1) at 0.99 eV.", "These further numbers aren't settled. HSE06 has only a state at a charge of −1, and so no level.", "The remaining notes are on the crystal's structure and ground state.", "Learned potentials relaxed some other structures of this formula and put them higher, and DFT didn't calculate them, so one may still be lower."]}, "run_times": {"this_property": ["Our DFT code, r²SCAN single point, 2 runs (20 atoms): 11 s (20 k-points) and 27 s (84 k-points) on 4 vCPUs (AMD EPYC).", "Our DFT code, r²SCAN single point with band energies, 2 runs (20 atoms, 20 k-points): 8 s (bands at 24 k-points) and 14 s (bands at 67 k-points) on 16 vCPUs (AMD EPYC).", "Our DFT code, r²SCAN single point with band energies (20 atoms, 48 k-points, bands at 4 k-points): 20 s on 4 vCPUs (AMD EPYC).", "Our DFT code, HSE06 single point with band energies (20 atoms, 24 k-points, bands at 7 k-points): 4.7 min on 16 vCPUs (AMD EPYC).", "Our DFT code, r²SCAN DFPT Γ-point phonons, permittivity and Born charges with their ground state (20 atoms, 36 k-points, further k-points of its own for the field's response): 95 s on 16 vCPUs (AMD EPYC).", "pydefect, finite-size charge corrections, 27 runs: 2 to 3 s each on 4 vCPUs, summing to 68 s.", "Its runs, timed or not, include those on the perfect crystal, and the semilocal search for the defect's structures."]}}